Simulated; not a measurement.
{"material": "amorphous SiO₂/largely crystalline HfO₂ with an oxide layer of 75% Yb and 25% Ti", "family": "dipole layers between amorphous silica and largely crystalline hafnia", "design": {"dopant": "Ti", "codopant": "Yb", "share": 75}, "added_cations_1e14_per_cm2": {"Ti": 1.81, "Yb": 5.44}, "method": "Learned potentials made this structure. NEP89 quenched the two films, and PET-MAD relaxed them, and then, with every mass set to 25 u, melted the middle of the stack at 5000 K, held it at 3200 K for 4.5 ps, cooled it to 1400 K in 9 ps and then to 100 K, and relaxed it. r²SCAN in VASP at 420 eV (PAW, Γ point, dipole correction) then relaxed it for up to 12 steps, towards 0.12 eV/Å. Atoms tagged 0 stayed where the potentials put them, and those tagged 2 moved as one body. A threshold shift is the vacuum step of a blank, which is the same stack with a layer of HfO₂, less this stack's. The learned potential is poor for open 4f shells, so it melted Lu in place of Yb, and only the DFT relaxation tells the two apart. There Yb is trivalent, with its 4f electrons held in the core, so their levels are left out of the gap. Our DFT code has no PAW file of Eu, Gd or Yb with 4f in the core, so VASP calculated these cells. The undoped ones are our DFT code's.", "check_against_measurements": "This method missed its check: for six elements, differences between mean shifts were 0.32 V off, where 0.25 was allowed and predicting no change gives 0.44. That supports a large change's direction, and not its size. The other quantities are unchecked. Measured with Ti alone, in other stacks: about +0.25 V for 1 nm of its oxide (Maeng et al., Applied Physics Letters 96, 082905, 2010). No measured shift was compared for Yb.", "limits": "There is no silicon channel, gate metal or fixed charge, and the layer was put at the interface by hand. The potentials have no explicit long-range electrostatics. PET-MAD's energies favour large dipoles more than r²SCAN's do, so it probably exaggerates differences between layers. The slab's free faces can set its gap. The melt's height is fixed by an assumed volume for each oxide, which the added thickness mostly repeats.", "note": "This is one small glass. Its step scatters from glass to glass by 0.6 to 1.2 V, depending on the layer, so only the mean of many is a prediction. A state's shares are of its weight inside VASP's PAW spheres, and another division would give other shares.", "zero_of_the_shifts": "The blank only adds HfO₂ to HfO₂, which should shift nothing, yet its vacuum step lies 0.26 ± 0.05 V from that of the stack with no layer, for an unknown cause. So the zero of these shifts is unsure by about that much, and those from the blank were mostly more negative than the measured ones. This layer's mean shift is negative from the blank and positive from the stack with no layer, so the calculation doesn't show which way it moves a threshold.", "threshold_shift_of_all_cells_V": {"mean": -0.137, "standard_error": 0.068, "cells": 126, "mean_from_the_stack_with_no_layer": 0.123}, "r2SCAN": {"vacuum_step_hafnia_less_silica_eV": -1.374, "slab_gap_eV": 2.972, "highest_filled_state_shares": {"O": 0.92, "Si": 0.0, "Hf": 0.0, "Ti": 0.0, "Yb": 0.08}, "lowest_empty_state_shares": {"O": 0.09, "Si": 0.0, "Hf": 0.07, "Ti": 0.82, "Yb": 0.01}, "threshold_shift_V": -0.321, "largest_force_left_eV_per_angstrom": 0.161, "dopants": {"Ti": {"effective_coordination_number": 5.09, "oxygen_bond_angstrom": 1.933, "share_of_its_oxygens_on_Si": 0.0, "share_of_its_oxygens_on_Hf": 0.91}, "Yb": {"effective_coordination_number": 4.89, "oxygen_bond_angstrom": 2.184, "share_of_its_oxygens_on_Si": 0.41, "share_of_its_oxygens_on_Hf": 0.67}}, "Si_O_Si_bridges": 41, "oxygens_on_one_Si": 14, "O_O_bonds": 0}, "structure_from_the_learned_potentials": {"cell_angstrom": [10.5, 10.5, 29.0], "elements": "O O O O O Si Si O O O O O O O Si O O Si O O O Si Si Si Si O O Si O O O Si O Si O O O O O O O Si O O O Si O Si O O Si Si O O Si O Si O O Si Si O O O Si O Si O O Si O Si O O O O Hf Hf O Hf Hf O O O O O O O O Hf O O Hf Hf O Hf O Hf Hf O O O Hf O Hf Hf O Hf O Hf O O O O Hf O Hf Hf O Hf O Hf O Hf O O O O O O O O O O O O O O O Hf Hf Hf O O O O Ti O O O Yb Yb O O Yb Yb O O Ti O Yb Yb O O O", "tags": "000100001100000111100001011101001111100100100110101111101101001110011110211212212211111222212122211111211222112122121222111211122212112221212112111111111111111111111", "positions_angstrom": [[8.595, 2.858, 5.182], [7.49, 2.323, 7.492], [4.572, 2.184, 7.776], [3.934, 4.785, 15.372], [8.938, 7.068, 8.433], [7.246, 3.088, 6.083], [4.482, 1.883, 6.187], [7.182, 4.684, 6.366], [7.188, 3.814, 11.421], [2.85, 1.395, 9.517], [0.291, 10.341, 7.846], [3.583, 8.041, 5.73], [9.866, 8.601, 6.14], [5.073, 6.066, 6.294], [10.054, 2.414, 5.784], [7.962, 5.343, 13.413], [2.648, 2.868, 19.783], [4.002, 2.658, 9.258], [4.889, 4.36, 12.701], [5.875, 2.416, 5.503], [7.478, 7.368, 6.332], [3.532, 6.531, 6.334], [8.811, 2.454, 8.414], [10.243, 0.32, 13.455], [6.568, 6.095, 6.869], [8.552, 4.194, 8.916], [4.229, 9.896, 10.42], [3.656, 4.59, 13.736], [2.935, 6.519, 7.855], [3.457, 4.223, 9.511], [10.207, 0.818, 5.446], [3.209, 9.513, 6.318], [1.695, 4.495, 11.608], [0.462, 8.823, 11.079], [1.696, 9.528, 10.237], [9.759, 4.878, 11.556], [9.069, 1.202, 9.392], [2.65, 5.409, 5.52], [6.499, 6.269, 8.49], [4.96, 2.576, 10.6], [4.184, 0.282, 5.942], [2.167, 3.931, 6.061], [1.023, 5.743, 9.528], [8.343, 9.506, 7.959], [10.048, 2.59, 7.394], [8.018, 5.82, 9.124], [3.109, 0.652, 12.567], [9.527, 10.202, 8.856], [7.833, 6.179, 10.691], [0.786, 3.398, 5.358], [3.261, 5.46, 16.679], [4.053, 9.884, 12.087], [9.741, 9.192, 10.071], [3.255, 8.481, 12.374], [0.65, 5.603, 11.14], [2.064, 4.099, 7.696], [2.978, 10.125, 9.423], [1.366, 7.834, 14.076], [1.741, 9.798, 5.722], [8.16, 5.064, 11.854], [8.673, 8.107, 7.164], [3.147, 9.31, 7.92], [0.593, 7.243, 11.439], [2.506, 9.252, 19.754], [2.857, 7.552, 13.635], [3.262, 2.797, 5.657], [2.335, 5.307, 8.766], [10.491, 9.628, 12.408], [3.02, 5.986, 13.289], [5.779, 3.202, 11.942], [8.742, 0.604, 14.08], [0.245, 10.005, 6.256], [4.028, 2.708, 23.751], [7.816, 9.804, 19.923], [1.893, 6.367, 16.559], [1.586, 2.707, 23.812], [9.094, 0.885, 19.684], [2.736, 4.456, 23.386], [9.236, 7.956, 21.797], [9.435, 1.011, 16.161], [0.147, 6.206, 22.287], [9.276, 9.711, 23.748], [0.01, 4.41, 18.199], [5.218, 6.214, 20.069], [5.121, 9.793, 20.152], [5.449, 4.089, 18.172], [10.445, 9.789, 20.108], [9.276, 2.711, 23.75], [6.834, 2.708, 23.805], [2.734, 0.956, 23.385], [6.515, 0.959, 21.987], [7.457, 8.001, 18.056], [7.982, 4.458, 23.379], [3.948, 4.415, 19.58], [1.586, 9.705, 23.81], [0.149, 2.708, 22.282], [9.238, 0.964, 21.794], [1.179, 2.607, 18.3], [3.95, 1.142, 19.706], [0.289, 7.954, 18.205], [2.155, 9.278, 16.904], [5.376, 1.136, 18.175], [2.735, 7.955, 23.388], [2.783, 3.208, 13.702], [1.092, 6.095, 18.477], [5.397, 6.209, 22.277], [6.511, 4.459, 21.988], [7.982, 7.957, 23.38], [7.927, 0.769, 17.829], [6.904, 2.648, 17.821], [3.988, 0.959, 21.8], [7.872, 4.541, 17.69], [6.835, 6.209, 23.803], [4.028, 9.711, 23.757], [6.409, 5.944, 18.144], [3.986, 7.962, 21.8], [3.942, 7.842, 19.669], [7.985, 0.959, 23.377], [1.264, 0.957, 21.996], [0.15, 9.706, 22.281], [2.626, 6.227, 19.726], [9.024, 4.466, 19.636], [7.964, 2.538, 16.031], [5.398, 2.708, 22.278], [7.912, 2.69, 19.558], [10.358, 6.126, 20.141], [10.433, 2.604, 20.046], [1.262, 4.459, 22.0], [1.588, 6.206, 23.818], [4.031, 6.209, 23.754], [0.537, 1.652, 12.965], [6.836, 9.709, 23.805], [6.348, 9.447, 16.047], [2.419, 0.901, 18.358], [9.233, 4.464, 21.795], [3.984, 4.462, 21.798], [9.276, 6.208, 23.759], [4.782, 8.7, 18.019], [1.263, 7.952, 21.999], [6.443, 9.88, 18.452], [5.397, 9.709, 22.282], [4.121, 9.26, 16.173], [5.09, 2.734, 20.235], [6.513, 7.959, 21.988], [0.706, 2.247, 16.252], [5.479, 9.805, 12.815], [7.781, 8.084, 16.235], [2.645, 4.308, 17.758], [0.518, 10.479, 14.892], [9.202, 6.875, 15.8], [2.234, 1.41, 14.748], [9.039, 7.955, 19.675], [9.096, 9.431, 16.281], [3.893, 7.878, 14.868], [0.478, 8.213, 15.831], [8.168, 5.047, 15.433], [4.298, 6.261, 17.648], [7.82, 6.067, 19.682], [1.317, 9.787, 18.556], [6.71, 6.412, 16.16], [2.072, 2.452, 11.781], [6.342, 0.491, 14.189], [4.123, 0.525, 15.315], [6.046, 2.108, 13.052], [10.428, 0.797, 18.097]]}, "structure_after_r2SCAN": {"cell_angstrom": [10.5, 10.5, 29.0], "elements": "O O O O O Si Si O O O O O O O Si O O Si O O O Si Si Si Si O O Si O O O Si O Si O O O O O O O Si O O O Si O Si O O Si Si O O Si O Si O O Si Si O O O Si O Si O O Si O Si O O O O Hf Hf O Hf Hf O O O O O O O O Hf O O Hf Hf O Hf O Hf Hf O O O Hf O Hf Hf O Hf O Hf O O O O Hf O Hf Hf O Hf O Hf O Hf O O O O O O O O O O O O O O O Hf Hf Hf O O O O Ti O O O Yb Yb O O Yb Yb O O Ti O Yb Yb O O O", "tags": "000100001100000111100001011101001111100100100110101111101101001110011110211212212211111222212122211111211222112122121222111211122212112221212112111111111111111111111", "positions_angstrom": [[8.595, 2.858, 5.182], [7.49, 2.323, 7.492], [4.572, 2.184, 7.776], [4.708, 4.846, 15.171], [8.938, 7.068, 8.433], [7.246, 3.088, 6.083], [4.482, 1.883, 6.187], [7.182, 4.684, 6.366], [7.483, 3.63, 11.313], [2.908, 1.384, 9.522], [0.291, 10.341, 7.846], [3.583, 8.041, 5.73], [9.866, 8.601, 6.14], [5.073, 6.066, 6.294], [10.054, 2.414, 5.784], [8.193, 5.218, 13.358], [3.595, 2.981, 19.531], [4.053, 2.613, 9.247], [5.234, 4.472, 12.399], [5.875, 2.416, 5.503], [7.478, 7.368, 6.332], [3.532, 6.531, 6.334], [8.811, 2.454, 8.414], [10.73, 0.47, 13.298], [6.568, 6.095, 6.869], [8.562, 4.191, 8.878], [4.494, 9.998, 10.181], [4.177, 4.661, 13.616], [2.935, 6.519, 7.855], [3.389, 4.127, 9.579], [10.207, 0.818, 5.446], [3.209, 9.513, 6.318], [1.868, 4.693, 11.773], [0.605, 8.844, 11.058], [1.904, 9.457, 10.274], [9.905, 4.85, 11.455], [9.05, 1.194, 9.385], [2.65, 5.409, 5.52], [6.499, 6.269, 8.49], [5.088, 2.564, 10.539], [4.184, 0.282, 5.942], [2.167, 3.931, 6.061], [1.064, 5.752, 9.561], [8.343, 9.506, 7.959], [10.048, 2.59, 7.394], [8.029, 5.806, 9.112], [3.588, 0.604, 12.481], [9.527, 10.202, 8.856], [7.864, 6.097, 10.697], [0.786, 3.398, 5.358], [4.13, 5.619, 16.47], [4.592, 9.938, 11.842], [9.874, 9.223, 10.066], [4.066, 8.409, 12.105], [0.764, 5.664, 11.182], [2.064, 4.099, 7.696], [3.094, 10.132, 9.402], [2.199, 8.235, 13.877], [1.741, 9.798, 5.722], [8.323, 4.963, 11.79], [8.673, 8.107, 7.164], [3.147, 9.31, 7.92], [0.678, 7.28, 11.484], [3.414, 9.332, 19.499], [3.602, 7.646, 13.443], [3.262, 2.797, 5.657], [2.335, 5.307, 8.766], [10.702, 9.656, 12.392], [3.47, 6.051, 13.28], [6.024, 3.162, 11.827], [9.29, 0.785, 14.026], [0.245, 10.005, 6.256], [4.994, 2.828, 23.51], [8.739, 9.937, 19.687], [2.758, 6.53, 16.344], [2.552, 2.828, 23.57], [9.999, 1.016, 19.477], [3.702, 4.577, 23.145], [10.202, 8.077, 21.556], [10.233, 1.178, 16.011], [1.113, 6.326, 22.046], [10.242, 9.832, 23.506], [0.924, 4.549, 17.993], [6.146, 6.354, 19.835], [6.066, 9.922, 19.934], [6.334, 4.251, 17.972], [11.371, 9.918, 19.891], [10.242, 2.831, 23.509], [7.8, 2.829, 23.563], [3.701, 1.077, 23.144], [7.482, 1.079, 21.745], [8.28, 8.129, 17.856], [8.948, 4.578, 23.137], [4.86, 4.535, 19.378], [2.552, 9.825, 23.569], [1.115, 2.829, 22.04], [10.204, 1.085, 21.552], [2.069, 2.731, 18.075], [4.871, 1.275, 19.475], [1.169, 8.057, 17.97], [2.972, 9.447, 16.615], [6.27, 1.27, 17.956], [3.701, 8.076, 23.146], [3.314, 3.265, 13.622], [2.017, 6.217, 18.278], [6.363, 6.329, 22.036], [7.477, 4.579, 21.746], [8.948, 8.078, 23.138], [8.785, 0.924, 17.632], [7.782, 2.803, 17.673], [4.954, 1.079, 21.558], [8.758, 4.702, 17.544], [7.801, 6.33, 23.562], [4.994, 9.831, 23.516], [7.312, 6.099, 17.976], [4.953, 8.083, 21.559], [4.858, 7.97, 19.462], [8.951, 1.079, 23.136], [2.23, 1.078, 21.754], [1.117, 9.826, 22.039], [3.563, 6.358, 19.511], [9.945, 4.615, 19.419], [8.879, 2.77, 15.923], [6.364, 2.829, 22.037], [8.861, 2.828, 19.356], [11.3, 6.253, 19.924], [11.379, 2.719, 19.821], [2.228, 4.58, 21.759], [2.554, 6.326, 23.577], [4.997, 6.329, 23.513], [0.961, 1.733, 12.626], [7.802, 9.83, 23.564], [7.145, 9.481, 15.736], [3.293, 1.018, 18.179], [10.199, 4.585, 21.554], [4.95, 4.583, 21.556], [10.242, 6.328, 23.517], [5.639, 8.882, 17.82], [2.23, 8.073, 21.757], [7.338, 10.011, 18.247], [6.363, 9.83, 22.04], [4.938, 9.226, 15.971], [6.033, 2.849, 20.001], [7.479, 8.08, 21.747], [1.545, 2.348, 16.089], [6.106, 10.013, 12.384], [8.589, 8.204, 15.989], [3.532, 4.497, 17.586], [1.14, 10.678, 14.668], [10.007, 7.008, 15.435], [3.044, 1.306, 14.511], [9.946, 8.087, 19.437], [9.897, 9.54, 16.149], [4.734, 7.891, 14.614], [1.235, 8.357, 15.635], [8.985, 5.118, 15.261], [5.2, 6.451, 17.378], [8.757, 6.215, 19.498], [2.195, 9.921, 18.331], [7.577, 6.519, 16.004], [2.482, 2.726, 11.693], [6.936, 0.515, 13.929], [4.934, 0.471, 15.093], [6.208, 2.19, 13.059], [11.291, 0.908, 17.89]]}, "run_times": ["melt and quench of 2 cells with the learned potential PET-MAD, 64 runs (165 atoms): 2,220 to 6,643 s each on 4 vCPUs (AMD EPYC, Intel Xeon).", "r²SCAN relaxation in VASP, 127 runs (165 atoms): 1,233 to 15,288 s each on 16 vCPUs (AMD EPYC, Intel Xeon).", "HSE06 single point in VASP, 4 runs (165 atoms): 1,239 to 1,842 s each on 16 vCPUs (AMD EPYC, Intel Xeon)."]}